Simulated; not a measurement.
{"formula": "Ta4Nb2Au3C3", "space_group": "C2/c", "property": "orbital make-up of the electronic states", "method": {"name": "r²SCAN, with Löwdin's projections of the states", "program": "our DFT code", "known_error": "In our tests on 61 crystals, our DFT code and VASP agreed within 0.05 eV on a centre and 1 point on a share nine times in ten, but another choice of orbitals often changes a share by 10 to 60% of itself, and typically moves a centre by 0.1 eV, or by 0.3 for an early metal's d and 0.7 for a metal's p."}, "notes": ["Our DFT code projects the states on free atoms' orbitals, made orthogonal by Löwdin's method, and our own script averages over energy, so counts and shares are approximate.", "A shell's centre is the mean energy of the middle 80% of its filled states, over all its element's atoms, and its marks are the means around their 10% and 90% points. Its count includes its share of the bonds, so a formally empty shell has one too.", "Energies are from the Fermi level, and states are counted down to −12 eV, or −17 for Ta 5d, Nb 4d and C 2p. A shell may have gaps between its marks, so its centre is a mean and needn't be a level. Weight in a distant band can pull a mark far out, and the centre too.", "Densities of states are of both spins, and are converged to about 5%, except beside narrow peaks and in dips. Those at the Fermi level are averaged over about 0.1 eV, so beside a steep edge they take in its tail.", "The rest of the states lies in shells that aren't named, such as most elements' outer s, or in no orbital, as between the atoms. Most metals' empty p shells aren't projected on, so their neighbours' counts and shares take in part of that weight.", "These states are calculated without spin–orbit coupling, which would split Au 5d and Ta 5d."], "values": {"filled_shells": {"Ta 5d": {"electrons_per_atom": 3.9, "centre_eV": -3.45, "lower_mark_eV": -8.2, "upper_mark_eV": -0.6}, "Nb 4d": {"electrons_per_atom": 4.1, "centre_eV": -3.23, "lower_mark_eV": -7.8, "upper_mark_eV": -0.5}, "Au 5d": {"electrons_per_atom": 9.5, "centre_eV": -4.89, "lower_mark_eV": -6.1, "upper_mark_eV": -3.1}, "C 2p": {"electrons_per_atom": 3.3, "centre_eV": -4.97, "lower_mark_eV": -6.8, "upper_mark_eV": -3.3}}, "states_at_the_fermi_level_per_eV_per_atom": 0.49, "mean_states_per_eV_per_atom_in_ranges_from_the_fermi_level": {"−1.5 to 0 eV": 0.57, "−0.3 to 0 eV": 0.53, "0 to 0.3 eV": 0.46, "0 to 1.5 eV": 0.39}, "shares_at_the_fermi_level_percent": {"Ta 5d": 47, "Nb 4d": 27, "Au 5d": 8, "C 2p": 4, "the rest": 14}, "states_at_the_fermi_level_per_eV_per_atom_of_its_element": {"Ta 5d": 0.7, "Nb 4d": 0.8, "Au 5d": 0.16, "C 2p": 0.088}}, "structure": {"cell": {"a": 9.442, "b": 5.454, "c": 14.16, "beta": 102.84}, "sites": [["Ta", "8f", 0.1119, 0.085, 0.086], ["Ta", "8f", 0.2221, 0.0824, 0.414], ["Nb", "8f", 0.0534, 0.4175, 0.913], ["Au", "4e", 0, 0.9242, 0.25], ["Au", "8f", 0.1705, 0.413, 0.2503], ["C", "4c", 0.25, 0.25, 0], ["C", "8f", 0.0844, 0.247, 0.5]], "relaxed_in": "r²SCAN", "starting_structure": "a calculated one from the Open Quantum Materials Database"}, "ground_state": {"method": "r²SCAN", "program": "our DFT code", "energy_above_hull_meV_per_atom": 25, "magnetic_order": "none"}, "notes_on_the_results": {"notes": ["Within 1.5 eV of the Fermi level the density of states, per eV and atom and averaged over about 0.1 eV, is highest (0.87) at −1.30 eV. It stays above half of that from −2.43 to −0.68 eV, which reaches beyond those 1.5 eV. Within 1.5 eV of the Fermi level it is lowest (0.23) at +0.95 eV."]}, "run_times": {"this_property": ["Our DFT code, r²SCAN single point with density of states (24 atoms, 192 k-points, 980-point k-mesh for the density of states): 2.2 min on 16 vCPUs (Intel Xeon)."]}}